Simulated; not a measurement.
{"formula": "CaMg7Ag5", "space_group": "Imm2", "property": "electric field gradients and quadrupole couplings", "method": {"name": "r²SCAN", "program": "dft", "known_error": "In our tests on 74 crystals, 83 quadrupole couplings of various elements lay typically 10% from the measured ones, and within 25% four times in five, though small ones can be far off."}, "notes": ["The gradients are for atoms at rest. Vzz is the tensor's principal value of largest size. A coupling is the size of eQVzz/h, for the isotope's tabulated quadrupole moment Q (Stone, IAEA, INDC(NDS)-0833, 2021). A site's number counts its element's sites in the structure's order."], "caution": "Some of these results are doubtful; see the notes after them.", "structure": {"cell": {"a": 5.62, "b": 9.811, "c": 9.698}, "sites": [["Ca", "2a", 0, 0, 0], ["Mg", "2a", 0, 0, 0.3368], ["Mg", "2a", 0, 0, 0.6486], ["Mg", "2b", 0, 0.5, 0.2716], ["Mg", "4d", 0, 0.2928, 0.5021], ["Mg", "4d", 0, 0.3467, 0.986], ["Ag", "2b", 0, 0.5, 0.7143], ["Ag", "8e", 0.2486, 0.2545, 0.2471]], "relaxed_in": "r²SCAN", "starting_structure": "a calculated one from the Alexandria database"}, "values": {"sites": {"Ca": {"Vzz_1e21_V_per_m2": -0.26, "asymmetry": 0.8, "isotope": "43Ca", "quadrupole_coupling_size_MHz": 0.261, "highest_NQR_line_MHz": 0.052}, "Mg1": {"Vzz_1e21_V_per_m2": 0.9, "asymmetry": 0.62, "Vzz_axis": "along c (along its bonds to Ca and Mg)", "isotope": "25Mg", "quadrupole_coupling_size_MHz": 4.33, "highest_NQR_line_MHz": 1.22}, "Mg2": {"Vzz_1e21_V_per_m2": -0.85, "asymmetry": 0.93, "Vzz_axis": "along b", "isotope": "25Mg", "quadrupole_coupling_size_MHz": 4.07, "highest_NQR_line_MHz": 1.09}, "Mg3": {"Vzz_1e21_V_per_m2": -1.38, "asymmetry": 0.71, "Vzz_axis": "along b", "isotope": "25Mg", "quadrupole_coupling_size_MHz": 6.65, "highest_NQR_line_MHz": 1.85}, "Mg4": {"Vzz_1e21_V_per_m2": -1.27, "asymmetry": 0.4, "Vzz_axis": "along c", "isotope": "25Mg", "quadrupole_coupling_size_MHz": 6.12, "highest_NQR_line_MHz": 1.78}, "Mg5": {"Vzz_1e21_V_per_m2": -0.76, "asymmetry": 0.46, "Vzz_axis": "along c", "isotope": "25Mg", "quadrupole_coupling_size_MHz": 3.65, "highest_NQR_line_MHz": 1.05}, "Ag1": {"Vzz_1e21_V_per_m2": -6.24, "asymmetry": 0.39}, "Ag2": {"Vzz_1e21_V_per_m2": -4.99, "asymmetry": 0.81}}}, "ground_state": {"method": "r²SCAN", "program": "dft", "energy_above_hull_meV_per_atom": 30, "magnetic_order": "none"}, "notes_on_the_results": {"notes": ["At Ca, Ag1 and Ag2, a coarser mesh of k-points may change the gradient by up to a quarter, or by 0.04 × 10²¹ V/m² where it is small.", "Where the asymmetry is near 1, Vzz's sign and axis say little."]}, "run_times": {"this_property": ["r²SCAN single point with electric field gradients, 2 runs (13 atoms): 18 s (375 k-points) and 29 s (768 k-points) on 16 vCPUs (AMD EPYC)."]}}